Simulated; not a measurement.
{"material": "monolayer GeSe on Cr(100)", "family": "contacts to monolayer semiconductors", "design": {"channel": "GeSe", "contact": "Cr", "face": "(100)"}, "system": "monolayer GeSe on Cr(100)", "channel": "GeSe", "contact": "Cr", "contact_structure": "bcc", "contact_face": "(100)", "method": "One unstrained sheet on a slab of the contact, relaxed in r²SCAN+rVV10 by our DFT code, with 0.1 eV of Gaussian smearing, from a structure that the learned potential PET-MAD had chosen and relaxed. The free sheet's HSE06 band edges, with spin–orbit shifts from r²SCAN in VASP, are placed by the electrostatic potential at the sheet's innermost atoms. The values are the cells' weighted mean.", "check_against_measurements": {"summary": "Against published spectra of 18 monolayers on clean conductors (such as those of Bruix et al.), hole barriers were 0.20 eV off (root mean square, and 0.64 at worst), and the change from one channel to another 0.13 eV off, while three monolayer transistors' electron barriers (Xing et al. and Liu et al.) were 0.16 to 0.63 eV under the calculated ones. The change from one contact to another is much less sure: in those spectra it was 0.23 eV off, no better than predicting no change (0.20), and in devices, mostly of thicker flakes that were calculated as one sheet, it was 0.34 eV off against 0.42, a gain that rests on one laboratory's series, with only 5 of 14 large calculated changes measured at half their size or more. One more measured contact gave no result, as its relaxation didn't settle. A later comparison, with one spectrum each of MoSSe, WSSe, PtTe₂, phosphorene, arsenene and PbI₂ (such as that of Sakano et al.), was worse: their hole barriers were 0.38 eV off (0.73 for phosphorene), and a change of channel 0.41 eV, against 0.73 for predicting none. Beyond those, only the dichalcogenides of Mo and W, PtSe₂, InSe and GaSe were compared. The other properties, the metallic compounds and most of the other contacts weren't.", "properties": {"electron barrier": {"bar": "missed, with an error of 0.23 eV in a change of contact in spectra, against 0.20 for predicting no change, though it met the bar in devices and, over all the spectra, for a change of channel", "least_change_taken_as_resolved": "0.45 eV"}, "hole barrier": {"bar": "missed, with an error of 0.23 eV in a change of contact in spectra, against 0.20 for predicting no change, though it met the bar in devices and, over all the spectra, for a change of channel", "least_change_taken_as_resolved": "0.45 eV"}}, "failed": {"a barrier's change between two contacts, against spectra": "an error in a change of 0.23 eV, against a bar of 0.40 and 0.20 for predicting no change, though it beat that against devices"}}, "limits": "This is an ideal, clean and static contact to an undoped sheet, unlike a metal that is evaporated straight onto one. The free sheet's edges are moved rigidly, which leaves out the contact's screening of the gap and the mixing of their states. Barriers read from transistors can be far lower. Only pure Fe, Co and Ni have spin, and no charge density wave is looked for. The sheet can shift one thin slab's work function by up to about 0.3 eV.", "caution": "Some of these results are doubtful; see the notes after them.", "definitions": "The electron barrier is the sheet's conduction edge less the Fermi level, and the hole barrier the Fermi level less its valence edge. The spacing is between the two facing planes of atoms. The work of separation parts the two without letting either relax.", "free_sheet": {"structure": "puckered", "lattice_A": [3.768, 4.628], "ionisation_energy_eV": 5.114, "electron_affinity_eV": 3.244}, "values": {"electron_barrier_eV": 0.2, "hole_barrier_eV": 1.67, "work_function_of_slab_underside_eV": 4.159, "vacuum_level_change_on_adding_sheet_eV": -0.342, "rigid_work_of_separation_J_per_m2": 4.268, "spacing_between_outer_planes_A": 1.504}, "cells": [{"contact_thickness": "6 planes", "contact_strains": [0.0388, -0.0276], "area_A2": 104.64, "weight": 0.5, "values": {"electron_barrier_eV": 0.184, "hole_barrier_eV": 1.686, "work_function_of_slab_underside_eV": 4.15, "vacuum_level_change_on_adding_sheet_eV": -0.344, "rigid_work_of_separation_J_per_m2": 4.268, "spacing_between_outer_planes_A": 1.511}, "largest_force_eV_per_A": 0.034, "structure_from_learned_potential": {"cell_A": [[7.537, 4.628, 0.0], [-7.537, 9.256, 0.0], [0.0, 0.0, 25.319]], "symbols": ["Ge", "Ge", "Se", "Se", "Ge", "Ge", "Se", "Se", "Ge", "Ge", "Se", "Se", "Ge", "Ge", "Se", "Se", "Ge", "Ge", "Se", "Se", "Ge", "Ge", "Se", "Se", "Cr", "Cr", "Cr", "Cr", "Cr", "Cr", "Cr", "Cr", "Cr", "Cr", "Cr", "Cr", "Cr", "Cr", "Cr", "Cr", "Cr", "Cr", "Cr", "Cr", "Cr", "Cr", "Cr", "Cr", "Cr", "Cr", "Cr", "Cr", "Cr", "Cr", "Cr", "Cr", "Cr", "Cr", "Cr", "Cr", "Cr", "Cr", "Cr", "Cr", "Cr", "Cr", "Cr", "Cr", "Cr", "Cr", "Cr", "Cr", "Cr", "Cr", "Cr", "Cr", "Cr", "Cr", "Cr", "Cr", "Cr", "Cr", "Cr", "Cr", "Cr", "Cr", "Cr", "Cr", "Cr", "Cr", "Cr", "Cr", "Cr", "Cr", "Cr", "Cr", "Cr", "Cr", "Cr", "Cr", "Cr", "Cr"], "positions_A": [[-2.034, 13.723, 15.264], [-0.143, 15.654, 18.053], [-2.105, 13.897, 17.827], [-0.299, 15.883, 15.402], [-2.562, 17.967, 15.315], [-0.238, 19.802, 18.319], [-2.189, 18.276, 17.833], [0.037, 20.86, 16.011], [1.589, 8.925, 15.786], [4.02, 11.172, 18.08], [1.906, 9.803, 18.082], [4.224, 11.86, 15.481], [2.056, 14.023, 15.284], [3.829, 15.919, 18.069], [1.935, 14.132, 17.806], [3.778, 16.181, 15.399], [1.334, 18.076, 15.274], [3.37, 20.022, 18.004], [1.627, 18.14, 17.842], [3.214, 20.199, 15.361], [6.146, 14.289, 15.3], [7.623, 16.2, 18.111], [5.858, 14.396, 17.788], [7.922, 16.484, 15.421], [5.199, 6.494, 13.966], [3.446, 4.289, 13.912], [1.743, 2.147, 13.921], [0.005, -0.005, 13.905], [2.941, 8.216, 13.91], [1.127, 6.164, 13.944], [-0.601, 3.905, 13.833], [0.573, 10.004, 13.87], [-1.194, 7.685, 13.964], [-2.916, 5.752, 13.712], [-1.717, 11.712, 13.939], [-3.451, 9.568, 13.919], [-5.181, 7.421, 13.881], [5.501, 4.459, 12.53], [3.776, 2.292, 12.548], [-5.508, 9.415, 12.529], [0.282, 11.919, 12.522], [3.175, 6.251, 12.537], [1.452, 4.117, 12.531], [-0.279, 1.96, 12.524], [0.866, 8.014, 12.571], [-0.863, 5.868, 12.539], [-2.613, 3.741, 12.508], [-1.436, 9.755, 12.545], [-3.19, 7.665, 12.488], [2.601, 10.139, 12.529], [-1.739, 11.748, 11.065], [-3.478, 9.612, 11.065], [-5.218, 7.476, 11.065], [0.58, 9.968, 11.065], [3.478, 4.272, 11.065], [1.739, 2.136, 11.065], [0.0, 0.0, 11.065], [1.16, 6.052, 11.065], [-0.58, 3.916, 11.065], [5.218, 6.408, 11.065], [-1.16, 7.832, 11.065], [-2.899, 5.696, 11.065], [2.899, 8.188, 11.065], [-1.449, 9.79, 9.713], [-3.189, 7.654, 9.713], [2.609, 10.146, 9.713], [0.87, 8.01, 9.713], [3.768, 2.314, 9.713], [-5.508, 9.434, 9.713], [0.29, 11.926, 9.713], [1.449, 4.094, 9.713], [-0.29, 1.958, 9.713], [5.508, 4.45, 9.713], [-0.87, 5.874, 9.713], [-2.609, 3.738, 9.713], [3.189, 6.23, 9.713], [-1.16, 7.832, 8.161], [-2.899, 5.696, 8.161], [2.899, 8.188, 8.161], [1.16, 6.052, 8.161], [-3.478, 9.612, 8.161], [-5.218, 7.476, 8.161], [0.58, 9.968, 8.161], [1.739, 2.136, 8.161], [0.0, 0.0, 8.161], [-1.739, 11.748, 8.161], [-0.58, 3.916, 8.161], [5.218, 6.408, 8.161], [3.478, 4.272, 8.161], [-0.87, 5.874, 7.0], [-2.609, 3.738, 7.0], [3.189, 6.23, 7.0], [1.449, 4.094, 7.0], [-3.189, 7.654, 7.0], [2.609, 10.146, 7.0], [0.87, 8.01, 7.0], [-5.508, 9.434, 7.0], [0.29, 11.926, 7.0], [-1.449, 9.79, 7.0], [-0.29, 1.958, 7.0], [5.508, 4.45, 7.0], [3.768, 2.314, 7.0]]}, "structure_after_dft": {"cell_A": [[7.537, 4.628, 0.0], [-7.537, 9.256, 0.0], [0.0, 0.0, 25.319]], "symbols": ["Ge", "Ge", "Se", "Se", "Ge", "Ge", "Se", "Se", "Ge", "Ge", "Se", "Se", "Ge", "Ge", "Se", "Se", "Ge", "Ge", "Se", "Se", "Ge", "Ge", "Se", "Se", "Cr", "Cr", "Cr", "Cr", "Cr", "Cr", "Cr", "Cr", "Cr", "Cr", "Cr", "Cr", "Cr", "Cr", "Cr", "Cr", "Cr", "Cr", "Cr", "Cr", "Cr", "Cr", "Cr", "Cr", "Cr", "Cr", "Cr", "Cr", "Cr", "Cr", "Cr", "Cr", "Cr", "Cr", "Cr", "Cr", "Cr", "Cr", "Cr", "Cr", "Cr", "Cr", "Cr", "Cr", "Cr", "Cr", "Cr", "Cr", "Cr", "Cr", "Cr", "Cr", "Cr", "Cr", "Cr", "Cr", "Cr", "Cr", "Cr", "Cr", "Cr", "Cr", "Cr", "Cr", "Cr", "Cr", "Cr", "Cr", "Cr", "Cr", "Cr", "Cr", "Cr", "Cr", "Cr", "Cr", "Cr", "Cr"], "positions_A": [[-2.017, 13.702, 15.228], [-0.096, 15.656, 18.0], [-2.14, 13.925, 17.706], [-0.292, 15.854, 15.309], [-2.566, 17.959, 15.261], [-0.242, 19.731, 18.243], [-2.183, 18.136, 17.787], [0.05, 20.848, 15.979], [1.589, 8.9, 15.748], [4.079, 11.051, 18.067], [1.897, 9.809, 18.062], [4.234, 11.772, 15.491], [2.102, 14.015, 15.217], [3.864, 15.939, 18.039], [1.953, 14.171, 17.702], [3.778, 16.207, 15.317], [1.283, 18.074, 15.216], [3.348, 20.01, 17.951], [1.63, 18.092, 17.768], [3.218, 20.186, 15.284], [6.133, 14.279, 15.245], [7.673, 16.234, 18.078], [5.878, 14.466, 17.736], [7.939, 16.466, 15.325], [5.217, 6.455, 13.957], [3.447, 4.28, 13.903], [1.733, 2.152, 13.908], [0.016, -0.008, 13.907], [2.937, 8.193, 13.881], [1.133, 6.139, 13.899], [-0.614, 3.917, 13.79], [0.568, 9.953, 13.843], [-1.21, 7.729, 13.935], [-2.935, 5.729, 13.706], [-1.711, 11.724, 13.938], [-3.463, 9.634, 13.84], [-5.169, 7.448, 13.852], [5.502, 4.458, 12.524], [3.775, 2.301, 12.522], [-5.507, 9.423, 12.511], [0.291, 11.914, 12.527], [3.174, 6.249, 12.53], [1.459, 4.113, 12.508], [-0.279, 1.964, 12.511], [0.865, 8.0, 12.55], [-0.885, 5.873, 12.51], [-2.6, 3.729, 12.496], [-1.444, 9.761, 12.53], [-3.193, 7.681, 12.5], [2.611, 10.144, 12.506], [-1.739, 11.748, 11.064], [-3.478, 9.612, 11.064], [-5.218, 7.476, 11.064], [0.58, 9.968, 11.064], [3.478, 4.272, 11.064], [1.739, 2.136, 11.064], [0.0, 0.0, 11.064], [1.16, 6.052, 11.064], [-0.58, 3.916, 11.064], [5.218, 6.408, 11.064], [-1.16, 7.832, 11.064], [-2.899, 5.696, 11.064], [2.899, 8.188, 11.064], [-1.449, 9.79, 9.736], [-3.189, 7.654, 9.736], [2.609, 10.146, 9.736], [0.87, 8.01, 9.736], [3.768, 2.314, 9.736], [-5.508, 9.434, 9.736], [0.29, 11.926, 9.736], [1.449, 4.094, 9.736], [-0.29, 1.958, 9.736], [5.508, 4.45, 9.736], [-0.87, 5.874, 9.736], [-2.609, 3.738, 9.736], [3.189, 6.23, 9.736], [-1.16, 7.832, 8.235], [-2.899, 5.696, 8.235], [2.899, 8.188, 8.235], [1.16, 6.052, 8.235], [-3.478, 9.612, 8.235], [-5.218, 7.476, 8.235], [0.58, 9.968, 8.235], [1.739, 2.136, 8.235], [0.0, 0.0, 8.235], [-1.739, 11.748, 8.235], [-0.58, 3.916, 8.235], [5.218, 6.408, 8.235], [3.478, 4.272, 8.235], [-0.87, 5.874, 7.019], [-2.609, 3.738, 7.019], [3.189, 6.23, 7.019], [1.449, 4.094, 7.019], [-3.189, 7.654, 7.019], [2.609, 10.146, 7.019], [0.87, 8.01, 7.019], [-5.508, 9.434, 7.019], [0.29, 11.926, 7.019], [-1.449, 9.79, 7.019], [-0.29, 1.958, 7.019], [5.508, 4.45, 7.019], [3.768, 2.314, 7.019]]}}, {"contact_thickness": "7 planes", "contact_strains": [0.0388, -0.0276], "area_A2": 104.64, "weight": 0.5, "values": {"electron_barrier_eV": 0.217, "hole_barrier_eV": 1.653, "work_function_of_slab_underside_eV": 4.168, "vacuum_level_change_on_adding_sheet_eV": -0.341, "rigid_work_of_separation_J_per_m2": 4.269, "spacing_between_outer_planes_A": 1.497}, "largest_force_eV_per_A": 0.024, "structure_from_learned_potential": {"cell_A": [[7.537, 4.628, 0.0], [-7.537, 9.256, 0.0], [0.0, 0.0, 26.753]], "symbols": ["Ge", "Ge", "Se", "Se", "Ge", "Ge", "Se", "Se", "Ge", "Ge", "Se", "Se", "Ge", "Ge", "Se", "Se", "Ge", "Ge", "Se", "Se", "Ge", "Ge", "Se", "Se", "Cr", "Cr", "Cr", "Cr", "Cr", "Cr", "Cr", "Cr", "Cr", "Cr", "Cr", "Cr", "Cr", "Cr", "Cr", "Cr", "Cr", "Cr", "Cr", "Cr", "Cr", "Cr", "Cr", "Cr", "Cr", "Cr", "Cr", "Cr", "Cr", "Cr", "Cr", "Cr", "Cr", "Cr", "Cr", "Cr", "Cr", "Cr", "Cr", "Cr", "Cr", "Cr", "Cr", "Cr", "Cr", "Cr", "Cr", "Cr", "Cr", "Cr", "Cr", "Cr", "Cr", "Cr", "Cr", "Cr", "Cr", "Cr", "Cr", "Cr", "Cr", "Cr", "Cr", "Cr", "Cr", "Cr", "Cr", "Cr", "Cr", "Cr", "Cr", "Cr", "Cr", "Cr", "Cr", "Cr", "Cr", "Cr", "Cr", "Cr", "Cr", "Cr", "Cr", "Cr", "Cr", "Cr", "Cr", "Cr", "Cr", "Cr", "Cr"], "positions_A": [[-2.584, 17.583, 16.7], [-0.806, 19.48, 19.485], [-2.699, 17.688, 19.221], [-0.857, 19.737, 16.814], [-3.302, 21.641, 16.692], [-1.265, 23.573, 19.424], [-3.012, 21.693, 19.258], [-1.426, 23.762, 16.783], [0.337, 12.279, 16.74], [2.66, 14.095, 19.753], [0.705, 12.577, 19.258], [2.942, 15.168, 17.454], [1.514, 17.839, 16.719], [2.981, 19.764, 19.539], [1.222, 17.956, 19.207], [3.278, 20.044, 16.848], [0.862, 21.914, 16.675], [2.762, 23.834, 19.471], [0.796, 22.078, 19.236], [2.602, 24.071, 16.821], [4.494, 17.121, 17.219], [6.925, 19.361, 19.523], [4.808, 18.002, 19.514], [7.119, 20.062, 16.922], [5.254, 6.335, 15.325], [3.476, 4.306, 15.302], [1.706, 1.956, 15.412], [-0.017, 0.075, 15.15], [2.905, 8.179, 15.343], [1.183, 6.008, 15.381], [-0.547, 3.849, 15.361], [0.562, 10.072, 15.408], [-1.193, 7.851, 15.35], [-2.894, 5.709, 15.361], [-1.695, 11.787, 15.347], [-3.514, 9.741, 15.382], [-5.239, 7.473, 15.268], [5.498, 4.445, 13.938], [3.766, 2.319, 13.974], [-5.496, 9.427, 13.944], [0.285, 11.934, 13.916], [3.182, 6.221, 13.926], [1.463, 4.056, 13.952], [-0.293, 1.972, 13.888], [0.866, 8.02, 13.932], [-0.862, 5.855, 13.95], [-2.608, 3.719, 13.935], [-1.461, 9.814, 13.941], [-3.185, 7.681, 13.938], [2.62, 10.151, 13.928], [-1.739, 11.748, 12.523], [-3.478, 9.612, 12.523], [-5.218, 7.476, 12.523], [0.58, 9.968, 12.523], [3.478, 4.272, 12.523], [1.739, 2.136, 12.523], [0.0, 0.0, 12.523], [1.16, 6.052, 12.523], [-0.58, 3.916, 12.523], [5.218, 6.408, 12.523], [-1.16, 7.832, 12.523], [-2.899, 5.696, 12.523], [2.899, 8.188, 12.523], [-1.449, 9.79, 11.083], [-3.189, 7.654, 11.083], [2.609, 10.146, 11.083], [0.87, 8.01, 11.083], [3.768, 2.314, 11.083], [-5.508, 9.434, 11.083], [0.29, 11.926, 11.083], [1.449, 4.094, 11.083], [-0.29, 1.958, 11.083], [5.508, 4.45, 11.083], [-0.87, 5.874, 11.083], [-2.609, 3.738, 11.083], [3.189, 6.23, 11.083], [-1.16, 7.832, 9.7], [-2.899, 5.696, 9.7], [2.899, 8.188, 9.7], [1.16, 6.052, 9.7], [-3.478, 9.612, 9.7], [-5.218, 7.476, 9.7], [0.58, 9.968, 9.7], [1.739, 2.136, 9.7], [0.0, 0.0, 9.7], [-1.739, 11.748, 9.7], [-0.58, 3.916, 9.7], [5.218, 6.408, 9.7], [3.478, 4.272, 9.7], [-0.87, 5.874, 8.166], [-2.609, 3.738, 8.166], [3.189, 6.23, 8.166], [1.449, 4.094, 8.166], [-3.189, 7.654, 8.166], [2.609, 10.146, 8.166], [0.87, 8.01, 8.166], [-5.508, 9.434, 8.166], [0.29, 11.926, 8.166], [-1.449, 9.79, 8.166], [-0.29, 1.958, 8.166], [5.508, 4.45, 8.166], [3.768, 2.314, 8.166], [-0.58, 3.916, 7.0], [5.218, 6.408, 7.0], [3.478, 4.272, 7.0], [1.739, 2.136, 7.0], [-2.899, 5.696, 7.0], [2.899, 8.188, 7.0], [1.16, 6.052, 7.0], [-5.218, 7.476, 7.0], [0.58, 9.968, 7.0], [-1.16, 7.832, 7.0], [0.0, 0.0, 7.0], [-1.739, 11.748, 7.0], [-3.478, 9.612, 7.0]]}, "structure_after_dft": {"cell_A": [[7.537, 4.628, 0.0], [-7.537, 9.256, 0.0], [0.0, 0.0, 26.753]], "symbols": ["Ge", "Ge", "Se", "Se", "Ge", "Ge", "Se", "Se", "Ge", "Ge", "Se", "Se", "Ge", "Ge", "Se", "Se", "Ge", "Ge", "Se", "Se", "Ge", "Ge", "Se", "Se", "Cr", "Cr", "Cr", "Cr", "Cr", "Cr", "Cr", "Cr", "Cr", "Cr", "Cr", "Cr", "Cr", "Cr", "Cr", "Cr", "Cr", "Cr", "Cr", "Cr", "Cr", "Cr", "Cr", "Cr", "Cr", "Cr", "Cr", "Cr", "Cr", "Cr", "Cr", "Cr", "Cr", "Cr", "Cr", "Cr", "Cr", "Cr", "Cr", "Cr", "Cr", "Cr", "Cr", "Cr", "Cr", "Cr", "Cr", "Cr", "Cr", "Cr", "Cr", "Cr", "Cr", "Cr", "Cr", "Cr", "Cr", "Cr", "Cr", "Cr", "Cr", "Cr", "Cr", "Cr", "Cr", "Cr", "Cr", "Cr", "Cr", "Cr", "Cr", "Cr", "Cr", "Cr", "Cr", "Cr", "Cr", "Cr", "Cr", "Cr", "Cr", "Cr", "Cr", "Cr", "Cr", "Cr", "Cr", "Cr", "Cr", "Cr", "Cr"], "positions_A": [[-2.529, 17.58, 16.633], [-0.763, 19.497, 19.452], [-2.672, 17.728, 19.117], [-0.85, 19.774, 16.734], [-3.354, 21.632, 16.625], [-1.295, 23.574, 19.36], [-3.014, 21.648, 19.18], [-1.435, 23.756, 16.71], [0.323, 12.247, 16.689], [2.66, 14.027, 19.679], [0.714, 12.452, 19.207], [2.958, 15.163, 17.419], [1.516, 17.835, 16.66], [3.028, 19.813, 19.483], [1.25, 18.023, 19.155], [3.309, 20.034, 16.754], [0.876, 21.894, 16.637], [2.809, 23.84, 19.408], [0.75, 22.113, 19.12], [2.609, 24.036, 16.734], [4.501, 17.106, 17.186], [6.993, 19.265, 19.496], [4.811, 18.029, 19.486], [7.142, 19.961, 16.923], [5.292, 6.364, 15.303], [3.481, 4.255, 15.269], [1.681, 1.997, 15.393], [-0.038, 0.031, 15.142], [2.926, 8.169, 15.337], [1.206, 6.018, 15.384], [-0.546, 3.918, 15.258], [0.566, 10.051, 15.416], [-1.2, 7.851, 15.327], [-2.906, 5.713, 15.351], [-1.713, 11.759, 15.311], [-3.527, 9.724, 15.337], [-5.265, 7.488, 15.218], [5.502, 4.449, 13.903], [3.767, 2.308, 13.941], [-5.524, 9.435, 13.907], [0.292, 11.92, 13.886], [3.192, 6.212, 13.908], [1.457, 4.063, 13.92], [-0.298, 1.982, 13.888], [0.868, 8.012, 13.913], [-0.859, 5.856, 13.92], [-2.61, 3.728, 13.901], [-1.464, 9.809, 13.916], [-3.183, 7.676, 13.896], [2.613, 10.156, 13.902], [-1.739, 11.748, 12.509], [-3.478, 9.612, 12.509], [-5.218, 7.476, 12.509], [0.58, 9.968, 12.509], [3.478, 4.272, 12.509], [1.739, 2.136, 12.509], [0.0, 0.0, 12.509], [1.16, 6.052, 12.509], [-0.58, 3.916, 12.509], [5.218, 6.408, 12.509], [-1.16, 7.832, 12.509], [-2.899, 5.696, 12.509], [2.899, 8.188, 12.509], [-1.449, 9.79, 11.104], [-3.189, 7.654, 11.104], [2.609, 10.146, 11.104], [0.87, 8.01, 11.104], [3.768, 2.314, 11.104], [-5.508, 9.434, 11.104], [0.29, 11.926, 11.104], [1.449, 4.094, 11.104], [-0.29, 1.958, 11.104], [5.508, 4.45, 11.104], [-0.87, 5.874, 11.104], [-2.609, 3.738, 11.104], [3.189, 6.23, 11.104], [-1.16, 7.832, 9.725], [-2.899, 5.696, 9.725], [2.899, 8.188, 9.725], [1.16, 6.052, 9.725], [-3.478, 9.612, 9.725], [-5.218, 7.476, 9.725], [0.58, 9.968, 9.725], [1.739, 2.136, 9.725], [0.0, 0.0, 9.725], [-1.739, 11.748, 9.725], [-0.58, 3.916, 9.725], [5.218, 6.408, 9.725], [3.478, 4.272, 9.725], [-0.87, 5.874, 8.253], [-2.609, 3.738, 8.253], [3.189, 6.23, 8.253], [1.449, 4.094, 8.253], [-3.189, 7.654, 8.253], [2.609, 10.146, 8.253], [0.87, 8.01, 8.253], [-5.508, 9.434, 8.253], [0.29, 11.926, 8.253], [-1.449, 9.79, 8.253], [-0.29, 1.958, 8.253], [5.508, 4.45, 8.253], [3.768, 2.314, 8.253], [-0.58, 3.916, 7.025], [5.218, 6.408, 7.025], [3.478, 4.272, 7.025], [1.739, 2.136, 7.025], [-2.899, 5.696, 7.025], [2.899, 8.188, 7.025], [1.16, 6.052, 7.025], [-5.218, 7.476, 7.025], [0.58, 9.968, 7.025], [-1.16, 7.832, 7.025], [0.0, 0.0, 7.025], [-1.739, 11.748, 7.025], [-3.478, 9.612, 7.025]]}}], "notes_on_the_results": {"notes": ["in the first cell, the atoms of the sheet's lowest plane differ in height by 0.8 Å, so the barriers are means over unlike places", "in the second cell, the atoms of the sheet's lowest plane differ in height by 0.8 Å, so the barriers are means over unlike places", "in the slab's own method the sheet's conduction edge lies at +0.06 eV from the Fermi level, so with 0.1 eV of smearing electrons enter that band and hold the Fermi level there; the electron barrier uses HSE06's edge with its spin–orbit shift, which lies at +0.14 eV from that one", "a bond in the sheet has changed by over 10%, so the barriers only say where the free sheet's edges would lie"]}, "run_times": ["starting structure from the learned potential PET-MAD, 2 runs (102 to 115 atoms): 97 to 122 s each on 16 vCPUs (AMD EPYC).", "r²SCAN+rVV10 relaxation in our DFT code, 2 runs (102 to 115 atoms): 386 to 595 s each on 60 vCPUs (AMD EPYC).", "r²SCAN+rVV10 single point in our DFT code, 2 runs (102 to 115 atoms): 202 to 401 s each on 60 vCPUs (AMD EPYC).", "r²SCAN+rVV10 single points on the whole and its two parts in our DFT code, 2 runs (102 to 115 atoms): 304 to 344 s each on 60 vCPUs (AMD EPYC)."]}